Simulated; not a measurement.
{"formula": "TlRuO3", "space_group": "R-3", "property": "a calculation that gave no result", "of": {"calculation": "the peeling of one layer"}, "method": {"name": "the peeling of one layer, for the crystal as relaxed in r²SCAN+rVV10", "program": "The DFT code for the ground state"}, "notes": ["The remaining notes are on the crystal's structure and ground state.", "Without a U, the gap in r²SCAN+rVV10 of a compound with moments on an open d shell can be several times too narrow.", "The magnetic orders were compared without spin–orbit coupling, which is strong on Ru, and can change which is lowest.", "r²SCAN+rVV10 can choose the wrong magnetic order, or give one to a crystal that really has none."], "caution": "Some of these results are doubtful; see the notes after them.", "structure": {"cell": {"a": 5.26, "c": 19.741}, "sites": [["Tl", "6c", 0, 0, 0.1251], ["Ru", "6c", 0, 0, 0.3335], ["O", "18f", 0.0002, 0.3848, 0.9466]], "relaxed_in": "r²SCAN+rVV10", "starting_structure": "a calculated one from the Alexandria database"}, "ground_state": {"method": "r²SCAN+rVV10", "program": "dft", "energy_above_hull_meV_per_atom": 27, "magnetic_order": "antiferromagnetic"}, "notes_on_the_results": {"notes": ["Those differ slightly, which adds to the error of any difference between the runs, and can by itself fail a check.", "One of the crystal's layers was to be taken out into vacuum, but the free layer's band gap or moments differ so much from the crystal's that its magnetic electrons may have settled in another state, so the two energies aren't compared.", "The remaining notes are on the crystal's structure and ground state.", "Learned potentials relaxed some other structures of this formula and put them higher, and DFT didn't calculate them, so one may still be lower."]}, "run_times": {"this_calculation": ["r²SCAN+rVV10 single point, 2 runs (10 atoms, spin-polarised): 10 s (36 k-points, cell with vacuum) and 16 s (6×6×6 k-mesh) on 16 vCPUs (AMD EPYC).", "r²SCAN+rVV10 single point (10 atoms, 36 k-points, spin-polarised, cell with vacuum): 75 s on 16 vCPUs (AMD EPYC).", "Together these used 27 vCPU-minutes."]}}